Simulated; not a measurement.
{"formula": "ZrCuSi", "space_group": "Pnma", "property": "shifts of the vibrations at Γ with pressure", "method": {"name": "harmonic modes at Γ, from force constants by perturbation theory in r²SCAN, in cells with 2% less and more volume, with the shape and atoms relaxed", "program": "The DFT code, with our own scripts for the modes and their slopes", "known_error": "In our only test on a metal, Sb, the slope was nearly twice the measured one, while in 14 insulators without moments, half of 62 measured slopes, all under 10 cm⁻¹ per GPa, were met within 0.4."}, "notes": ["A Grüneisen parameter is −d ln ν/d ln V, and a slope is that times the frequency over the bulk modulus, both at zero pressure and 0 K.", "In our tests, two codes' Grüneisen parameters differed by up to 0.15 for lines above 170 cm⁻¹, and mostly by up to 0.4 for those from 90 to 150, and none under 90 was compared. For a line near 90 cm⁻¹ that pressure softens fast, they were −5.9 and −4.4.", "In our tests on 20 non-magnetic metals in r²SCAN, 1.5 times the k-points along each axis changed the highest line's Grüneisen parameter by 3% or less in 18, and by 10 and 14% in the other two.", "The k-points can move a metal's low modes far: in our tests a denser mesh raised one by half in one metal, and made a large imaginary one real in another."], "caution": "Some of these results are doubtful; see the notes after them.", "structure": {"cell": {"a": 6.508, "b": 3.928, "c": 7.242}, "sites": [["Zr", "4c", 0.0079, 0.25, 0.196], ["Cu", "4c", 0.1728, 0.25, 0.5775], ["Si", "4c", 0.2807, 0.25, 0.9014]], "relaxed_in": "r²SCAN", "starting_structure": "a calculated one from the Materials Project"}, "values": {"highest_mode_slope_cm-1_per_GPa": 4.1, "highest_mode_gruneisen_parameter": 1.68, "least_gruneisen_parameter_of_modes_from_50_cm-1": 1.3, "modes": [{"frequency_cm-1": 95, "symmetry": "Ag", "allowed_in": "Raman", "gruneisen_parameter": 1.3, "slope_cm-1_per_GPa": 0.8, "kinetic_energy_and_motion": "Cu 67%, Zr 25%"}, {"frequency_cm-1": 128, "symmetry": "B2g", "allowed_in": "Raman", "gruneisen_parameter": 2.2, "slope_cm-1_per_GPa": 1.8, "kinetic_energy_and_motion": "Cu 93%"}, {"frequency_cm-1": 134, "symmetry": "B1u", "allowed_in": "infrared", "gruneisen_parameter": 2.1, "slope_cm-1_per_GPa": 1.8, "kinetic_energy_and_motion": "Cu 92%"}, {"frequency_cm-1": 148, "symmetry": "B1g", "allowed_in": "Raman", "gruneisen_parameter": 1.9, "slope_cm-1_per_GPa": 1.8, "kinetic_energy_and_motion": "Cu 78%, Zr 17%"}, {"frequency_cm-1": 148, "symmetry": "B3g", "allowed_in": "Raman", "gruneisen_parameter": 1.7, "slope_cm-1_per_GPa": 1.7, "kinetic_energy_and_motion": "Cu 85%"}, {"frequency_cm-1": 149, "symmetry": "Au", "allowed_in": "neither Raman nor infrared", "gruneisen_parameter": 1.8, "slope_cm-1_per_GPa": 1.7, "kinetic_energy_and_motion": "Cu 82%"}, {"frequency_cm-1": 150, "symmetry": "Ag", "allowed_in": "Raman", "gruneisen_parameter": 1.4, "slope_cm-1_per_GPa": 1.3, "kinetic_energy_and_motion": "Zr 71%, Si 16%"}, {"frequency_cm-1": 154, "symmetry": "B3u", "allowed_in": "infrared", "gruneisen_parameter": 1.8, "slope_cm-1_per_GPa": 1.8, "kinetic_energy_and_motion": "Zr 54%, Cu 45%"}, {"frequency_cm-1": 156, "symmetry": "B1g", "allowed_in": "Raman", "gruneisen_parameter": 1.5, "slope_cm-1_per_GPa": 1.5, "kinetic_energy_and_motion": "Zr 76%"}, {"frequency_cm-1": 167, "symmetry": "Ag", "allowed_in": "Raman", "gruneisen_parameter": 1.9, "slope_cm-1_per_GPa": 2.1, "kinetic_energy_and_motion": "Cu 78%"}, {"frequency_cm-1": 168, "symmetry": "B2g", "allowed_in": "Raman", "gruneisen_parameter": 1.9, "slope_cm-1_per_GPa": 2.0, "kinetic_energy_and_motion": "Cu 55%, Zr 42%"}, {"frequency_cm-1": 170, "symmetry": "B3u", "allowed_in": "infrared", "gruneisen_parameter": 2.13, "slope_cm-1_per_GPa": 2.3, "kinetic_energy_and_motion": "Cu 48%, Zr 48%"}, {"frequency_cm-1": 182, "symmetry": "B2g", "allowed_in": "Raman", "gruneisen_parameter": 1.74, "slope_cm-1_per_GPa": 2.0, "kinetic_energy_and_motion": "Zr 94%"}, {"frequency_cm-1": 183, "symmetry": "Ag", "allowed_in": "Raman", "gruneisen_parameter": 1.79, "slope_cm-1_per_GPa": 2.1, "kinetic_energy_and_motion": "Zr 76%, Cu 24%"}, {"frequency_cm-1": 185, "symmetry": "Au", "allowed_in": "neither Raman nor infrared", "gruneisen_parameter": 1.72, "slope_cm-1_per_GPa": 2.0, "kinetic_energy_and_motion": "Zr 92%"}, {"frequency_cm-1": 186, "symmetry": "B3g", "allowed_in": "Raman", "gruneisen_parameter": 1.69, "slope_cm-1_per_GPa": 2.0, "kinetic_energy_and_motion": "Zr 98%"}, {"frequency_cm-1": 191, "symmetry": "B1u", "allowed_in": "infrared", "gruneisen_parameter": 1.9, "slope_cm-1_per_GPa": 2.4, "kinetic_energy_and_motion": "Zr 68%, Si 17%, Cu 15%"}, {"frequency_cm-1": 202, "symmetry": "B2u", "allowed_in": "infrared", "gruneisen_parameter": 2.03, "slope_cm-1_per_GPa": 2.6, "kinetic_energy_and_motion": "Cu 54%, Zr 45%"}, {"frequency_cm-1": 210, "symmetry": "B3u", "allowed_in": "infrared", "gruneisen_parameter": 1.92, "slope_cm-1_per_GPa": 2.6, "kinetic_energy_and_motion": "Cu 70%, Zr 30%"}, {"frequency_cm-1": 218, "symmetry": "B2g", "allowed_in": "Raman", "gruneisen_parameter": 1.86, "slope_cm-1_per_GPa": 2.6, "kinetic_energy_and_motion": "Zr 50%, Cu 44%"}, {"frequency_cm-1": 219, "symmetry": "B1u", "allowed_in": "infrared", "gruneisen_parameter": 1.91, "slope_cm-1_per_GPa": 2.7, "kinetic_energy_and_motion": "Zr 59%, Cu 41%"}, {"frequency_cm-1": 292, "symmetry": "B3u", "allowed_in": "infrared", "gruneisen_parameter": 1.74, "slope_cm-1_per_GPa": 3.3, "kinetic_energy_and_motion": "Si 86%; stretches Cu–Si"}, {"frequency_cm-1": 301, "symmetry": "B1u", "allowed_in": "infrared", "gruneisen_parameter": 1.86, "slope_cm-1_per_GPa": 3.6, "kinetic_energy_and_motion": "Si 76%; stretches Cu–Si"}, {"frequency_cm-1": 309, "symmetry": "Ag", "allowed_in": "Raman", "gruneisen_parameter": 1.8, "slope_cm-1_per_GPa": 3.6, "kinetic_energy_and_motion": "Si 82%; stretches Cu–Si"}, {"frequency_cm-1": 312, "symmetry": "B2g", "allowed_in": "Raman", "gruneisen_parameter": 1.47, "slope_cm-1_per_GPa": 3.0, "kinetic_energy_and_motion": "Si 97%; stretches Cu–Si"}, {"frequency_cm-1": 324, "symmetry": "B1u", "allowed_in": "infrared", "gruneisen_parameter": 1.65, "slope_cm-1_per_GPa": 3.4, "kinetic_energy_and_motion": "Si 89%; stretches Cu–Si"}, {"frequency_cm-1": 325, "symmetry": "B2g", "allowed_in": "Raman", "gruneisen_parameter": 1.71, "slope_cm-1_per_GPa": 3.6, "kinetic_energy_and_motion": "Si 92%; stretches Cu–Si"}, {"frequency_cm-1": 327, "symmetry": "Ag", "allowed_in": "Raman", "gruneisen_parameter": 1.79, "slope_cm-1_per_GPa": 3.8, "kinetic_energy_and_motion": "Si 81%; stretches Cu–Si"}, {"frequency_cm-1": 331, "symmetry": "B3u", "allowed_in": "infrared", "gruneisen_parameter": 1.56, "slope_cm-1_per_GPa": 3.3, "kinetic_energy_and_motion": "Si 94%; stretches Cu–Si"}, {"frequency_cm-1": 367, "symmetry": "B2u", "allowed_in": "infrared", "gruneisen_parameter": 1.65, "slope_cm-1_per_GPa": 3.9, "kinetic_energy_and_motion": "Si 84%; stretches Cu–Si"}, {"frequency_cm-1": 368, "symmetry": "B3g", "allowed_in": "Raman", "gruneisen_parameter": 1.63, "slope_cm-1_per_GPa": 3.9, "kinetic_energy_and_motion": "Si 86%; stretches Cu–Si"}, {"frequency_cm-1": 369, "symmetry": "Au", "allowed_in": "neither Raman nor infrared", "gruneisen_parameter": 1.61, "slope_cm-1_per_GPa": 3.8, "kinetic_energy_and_motion": "Si 88%; stretches Cu–Si"}, {"frequency_cm-1": 378, "symmetry": "B1g", "allowed_in": "Raman", "gruneisen_parameter": 1.68, "slope_cm-1_per_GPa": 4.1, "kinetic_energy_and_motion": "Si 82%; stretches Cu–Si"}], "bulk_modulus_GPa": 155, "percent_change_of_axes_for_1_percent_of_volume": {"a": 0.37, "b": 0.29, "c": 0.34}}, "ground_state": {"method": "r²SCAN", "program": "dft", "energy_above_hull_meV_per_atom": 0, "magnetic_order": "none"}, "notes_on_the_results": {"notes": ["If it's really a metal, free electrons largely hide the infrared lines.", "A separate calculation of its harmonic spectrum, by frozen waves, found no imaginary mode at its own wavevectors."]}, "run_times": {"this_property": ["r²SCAN relaxation in a fixed cell, 6 runs (12 atoms, 450 k-points): from 15 s to 24 s (both of those: 4 steps) on 16 vCPUs (AMD EPYC), summing to 1.9 min.", "r²SCAN DFPT Γ-point phonons with their ground state, 3 runs (12 atoms, 450 k-points): 16 to 17 min each on 16 vCPUs (AMD EPYC), summing to 51 min.", "Together these used 14 vCPU-hours."]}}